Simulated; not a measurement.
{"fragment": "ZnF2", "formula": "ZnF2", "face": "W(110)", "about": "Part of a network of reactions for the thermal atomic layer deposition of W on itself. The slab was cut from the crystal at rev-vdW-DF2's lattice (a = 3.172 Å), and is 6.7 Å thick, with its lowest 50% of atoms held. In rev-vdW-DF2's tests of this slab with Cl, CO and an adatom, a finer k-mesh than the energies' moved an energy of adsorption by up to 0.04 eV (2.1%), a wider cell (where the site was the same) by 0.010 eV (0.5%), and more held layers by 0.02 eV (0.8%), where the percentages are of those energies' mean size.", "method": "Plane-wave PAW DFT. rev-vdW-DF2 made the structures and vibrations, from starts that learned potentials proposed, and r²SCAN+rVV10, optB88-vdW and RPBE are single points on those structures. optB88-vdW is close kin to rev-vdW-DF2, so their agreement shows little, and RPBE has no dispersion, so it binds large fragments too weakly. A star marks what is adsorbed. Each fragment is alone in its cell on a clean face, where a film that grows is crowded and rough. Energies are electronic, with no zero-point energy unless they say so. The slab is W64, with its lowest 32 atoms held, in a cell of 1.14 nm² by 22.5 Å, with a dipole correction. Its k-mesh is 3×3 for structures and 3×3 for energies, which are extrapolated from a Gaussian smearing of 0.2 eV. Each energy had a search for lower electronic states. rev-vdW-DF2's also tested for a magnet, and the other methods have spin only where it found one. Free molecules and solids were relaxed in rev-vdW-DF2 too, in cells and meshes of their own, and each method has one cutoff for them and the slab. Atoms count as bonded within 1.22 times the sum of their covalent radii plus 0.1 Å, and hollows of different stacking aren't told apart. Wavenumbers are with the slab held still, so by the reduced mass the stretch of a bond to one of its atoms is too low, by up to about half where that atom is much the lighter.", "search": "The learned potential PET-MAD relaxed 112 starts, which were made by docking it at random sites. It then tried 64 changes to the lowest. Another learned potential relaxed 144 more starts. DFT relaxed 3 of the proposed structures.", "known_errors": ["Against 9 binding energies of H, O and small molecules on Ru, Rh and Ir, derived from measurements, the mean absolute error was 0.33 eV (29% of the mean size) in rev-vdW-DF2, 0.49 (43%) in r²SCAN+rVV10, 0.33 (29%) in optB88-vdW and 0.29 (25%) in RPBE. In rev-vdW-DF2, all of them were too strong. RPBE's error is mostly that of NH₃ and two alkanes, which it binds too weakly or not at all. In rev-vdW-DF2, 7 differences between them of over 0.2 eV (0.61 on average) were 25% off, and 100% had the right sign. So rev-vdW-DF2 missed our pass mark (0.2 eV and 25%, with differences under 50% off and 85% right in sign). Trends between faces are barely tested. No measured case had a halogen, a precursor or a large ligand, or was on Mo or a compound.", "In all 26 whole reactions that were checked against tabulated enthalpies (of metal halides, carbonyls and RuO₄), all four methods put the way from the gaseous precursor to the film too far uphill, by a mean 1.6 to 1.9 eV a molecule (47% to 57% of the mean size). Their spread doesn't show this error, and how it's shared among the steps is unknown.", "A random 75 early fragments were searched again, about three times as hard and from another seed. In rev-vdW-DF2 that found a state over 0.1 eV lower (3% of a mean formation energy) in 6 of them, by at most 0.8 eV. The larger ones among them had had about 50 to 65 starts on PET-MAD, where later ones have 112."], "first_starts_that_became_something_else_on_PET-MAD": {"ZnF* + F*": 66, "Zn* + 2 F*": 40}, "adsorption_energy_eV": {"reaction": "ZnF2(g) → ZnF2*", "rev-vdW-DF2": -2.67, "r²SCAN+rVV10": -2.94, "optB88-vdW": -2.75, "RPBE": -1.87, "range": "1.07 eV, 42% of their mean size (0.27 eV without RPBE)", "signs": "agree"}, "formation_energy_eV": {"reaction": "Zn(solid) + 2 HF(g) → ZnF2* + H2(g)", "rev-vdW-DF2": -2.25, "r²SCAN+rVV10": -2.36, "optB88-vdW": -2.45, "RPBE": -1.71, "range": "0.74 eV, 34% of their mean size (0.20 eV without RPBE)", "signs": "agree"}, "desorption": {"about": "Whole, by detailed balance with an ideal gas, assuming that every collision sticks with no barrier, on 15 sites a nm². It may react sooner. The adsorbate's atoms vibrate harmonically on a rigid slab, with imaginary modes and those under 50 cm⁻¹ raised to that, which understates the entropy of what is loosely bound.", "°C": [200, 300, 400], "rev-vdW-DF2_zero_point_change_on_adsorbing_eV": -0.01, "free_energy_of_adsorption_at_10_Pa_eV": {"rev-vdW-DF2": [-1.58, -1.36, -1.15], "r²SCAN+rVV10": [-1.85, -1.63, -1.42], "optB88-vdW": [-1.67, -1.45, -1.23], "RPBE": [-0.78, -0.56, -0.35]}, "log10_rate_constant_per_s": {"rev-vdW-DF2": [-13.0, -8.1, -4.8], "r²SCAN+rVV10": [-15.8, -10.5, -6.8], "optB88-vdW": [-13.8, -8.9, -5.4], "RPBE": [-4.4, -1.1, 1.2], "range": [11.4, 9.4, 8.0], "range_without_RPBE": [2.8, 2.4, 2.0]}}, "in_rev-vdW-DF2": {"bonded": "Zn to 3 W; F to 1 W (×2)", "bonds_to_the_slab_Å": {"Zn1–W(s)": [2.56, 3.05, 3.05], "F2–W(s)": [2.01], "F3–W(s)": [2.02]}, "own_bonds_Å": {"Zn1–F2": 2.26, "Zn1–F3": 2.25}, "bader_charge_e": -1.02, "bader_charges_e": {"Zn1": 0.41, "F2": -0.71, "F3": -0.71}, "work_function_eV": {"clean": 5.02, "with_it": 4.88}, "d_band_centre_of_the_bonded_atoms_when_clean_eV": 0.0, "largest_move_of_a_slab_atom_Å": 0.15, "wavenumbers_cm-1": "44 46 95 100 152 153 165 418 427", "structure_Å": "Zn1 0.00 0.00 2.37; F2 0.42 -2.21 2.14; F3 2.22 0.34 2.14; W(s) -0.78 0.55 -0.01; W(s) 0.14 -2.09 0.15; W(s) 2.01 0.56 0.14"}, "doubts": ["Some of these results are doubtful; see the notes after them."], "notes_on_the_results": {"doubts": ["In DFT 2 of its 3 starts didn't stay whole, and the lowest of those became ZnF* + F*, so this minimum may be a high and short-lived one, whose energy is no guide to how strongly the face binds it."]}, "run_times": ["a search for a fragment's poses with the learned potential PET-MAD (67 atoms): 521 s on 16 vCPUs (Intel Xeon).", "relaxations with a learned potential, and not DFT (67 atoms): 16 s on one shared H100.", "rev-vdW-DF2 relaxation of a slab, 4 runs (64 to 67 atoms): 78 to 298 s each on 16 vCPUs (AMD EPYC, Intel Xeon).", "rev-vdW-DF2 single point on a slab, with a search for lower electronic states, 3 runs (64 to 67 atoms): 35 to 337 s each on 16 vCPUs (AMD EPYC).", "r²SCAN+rVV10 single point on a slab, with a search for lower electronic states, 2 runs (64 to 67 atoms): 196 to 197 s each on 16 vCPUs (AMD EPYC, Intel Xeon).", "optB88-vdW single point on a slab, with a search for lower electronic states, 2 runs (64 to 67 atoms): 75 to 104 s each on 16 vCPUs (AMD EPYC, Intel Xeon).", "RPBE single point on a slab, with a search for lower electronic states, 2 runs (64 to 67 atoms): 36 to 43 s each on 16 vCPUs (AMD EPYC).", "rev-vdW-DF2 force constants of an adsorbate by finite differences in the DFT code (67 atoms): 980 s on 16 vCPUs (Intel Xeon)."]}